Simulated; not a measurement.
{"fragment": "Ru(acac)2(CO)2", "formula": "RuC12H14O6", "covered_by": "H*, 8 in the cell, or 5.0 a nm²", "abbreviations": {"acac": "acetylacetonate, C5H7O2"}, "face": "Ru(0001)", "about": "Part of a network of reactions for the thermal atomic layer deposition of Ru on itself. The slab was cut from the crystal at rev-vdW-DF2's lattice (a = 2.711, c = 4.276 Å), and is 6.4 Å thick, with its lowest 50% of atoms held. In rev-vdW-DF2's tests of this slab with Cl, CO and an adatom, a finer k-mesh than the energies' moved an energy of adsorption by up to 0.01 eV (0.5%), a wider cell (where the site was the same) by 0.01 eV (0.6%), and more held layers by 0.07 eV (3.3%), where the percentages are of those energies' mean size.", "method": "Plane-wave PAW DFT in our DFT code. rev-vdW-DF2 made the structures and vibrations, from starts that learned potentials proposed, and r²SCAN+rVV10, optB88-vdW and RPBE are single points on those structures. optB88-vdW is close kin to rev-vdW-DF2, so their agreement shows little. RPBE has no dispersion, so it binds large fragments too weakly, to the slab and to each other. A star marks what is adsorbed. Energies are electronic, with no zero-point energy unless they say so. PET-MAD ran with D3 dispersion. The slab is Ru100, with its lowest 50 atoms held, in a cell of 1.59 nm² by 30 Å, with a dipole correction. Its k-mesh is 2×2 shifted for structures and 3×3 shifted for energies, which are extrapolated from a Gaussian smearing of 0.2 eV. Each energy had a search for lower electronic states. rev-vdW-DF2's also tested for a magnet, and the other methods have spin only where it found one. In a bond or a structure the slab's atoms are marked (s) and the layer's (l), and z is from the slab's highest atom under the layer alone. Atoms count as bonded within 1.22 times the sum of their covalent radii plus 0.1 Å, and hollows of different stacking aren't told apart. Wavenumbers are with the slab held still, so by the reduced mass the stretch of a bond to one of its atoms is too low, by up to about half where that atom is much the lighter. The layer is held still too, so the stretch of a heavy atom's bond to one of its light atoms can be several times too low. The layer's copies are spectators, and whatever the equation names is added to them. Every structure has that same count, which stay whole on the slab but are arranged anew, and its energy is taken against the layer alone, as its own search arranged it, which needn't be the lowest way. What is added can squeeze the spectators into the rest of a small cell, which can cost more than on a wide face at this coverage. Only a metal atom that is added, bare or in a complex, may bond to spectators, and not if one of its ligands is their like. Any other bond to one counts as another species, and so as another step. Whether such a layer would form, or last at a process's temperature, isn't tested here.", "the_layer_alone_in_rev-vdW-DF2": {"copies_by_their_bonds": {"H to 3 Ru": 8}}, "known_errors": ["Against 9 binding energies of H, O and small molecules on Ru, Rh and Ir, derived from measurements, the mean absolute error was 0.33 eV (29% of the mean size) in rev-vdW-DF2, 0.49 (43%) in r²SCAN+rVV10, 0.33 (29%) in optB88-vdW and 0.29 (25%) in RPBE. In rev-vdW-DF2, all of them were too strong. RPBE's error is mostly that of NH₃ and two alkanes, which it binds too weakly or not at all. In rev-vdW-DF2, 7 differences between them of over 0.2 eV (0.61 on average) were 25% off, and 100% had the right sign. So rev-vdW-DF2 missed our pass mark (0.2 eV and 25%, with differences under 50% off and 85% right in sign). Trends between faces are barely tested. No measured case had a halogen, a precursor or a large ligand, or was on Mo or a compound.", "In all 26 whole reactions that were checked against tabulated enthalpies (of metal halides, carbonyls and RuO₄), all four methods put the way from the gaseous precursor to the film too far uphill, by a mean 1.6 to 1.9 eV a molecule (47% to 57% of the mean size). Their spread doesn't show this error, and how it's shared among the steps is unknown.", "That check is of clean faces. Among spectators only two values were checked, water's binding among O on Ru and CO's barrier to burning among O on Rh (with 0.44 of a layer, against the measured 0.5), and the mean absolute error was 0.18 eV (20% of the mean size) in rev-vdW-DF2, 0.33 (37%) in r²SCAN+rVV10, 0.18 (21%) in optB88-vdW and 0.27 (30%) in RPBE. These are too few for a pass.", "A lower arrangement may exist. A fragment that is no step's reactant has seldom had such a start.", "Of 161 random states and tops on covered faces, a search twice as long from another seed found one lower by over 0.1 eV for 29 (18%), by 1.12 eV at most, and only a higher one for 25. It found one for 1 of the 2 that had none.", "In 14 random cases with no spin in the narrower cells, VASP's r²SCAN+rVV10 gave the saddles' heights over their two ends within 0.008 eV of this program's on average (1.0% of their mean size), and 0.04 eV at worst."], "search": "The learned potential PET-MAD relaxed 56 starts, and then 96 changes to the lowest. The starts brought the free molecule down onto the layer or into a hole in it, or took its poses from the clean face, so a lower form may lie behind a barrier. Another learned potential relaxed the lowest again. DFT relaxed 6 of the proposed structures.", "reaction": "Ru(acac)2(CO)2(g) → Ru(acac)2(CO)2*", "its_energy_eV": {"covered": {"rev-vdW-DF2": -2.68, "r²SCAN+rVV10": -3.43, "optB88-vdW": -2.65, "RPBE": 0.67, "range": "4.10 eV, 174% of their mean size (0.78 eV without RPBE)", "signs": "differ, but only by RPBE's"}, "clean": {"rev-vdW-DF2": -2.88, "r²SCAN+rVV10": -3.7, "optB88-vdW": -2.76, "RPBE": 0.52}}, "rise_from_the_clean_face_eV": {"rev-vdW-DF2": 0.2, "r²SCAN+rVV10": 0.27, "optB88-vdW": 0.12, "RPBE": 0.15, "range": "0.15 eV, 81% of their mean size (0.15 eV without RPBE)", "signs": "agree"}, "entrance": "PET-MAD pressed the molecule through the layer onto the slab and lifted it off in several ways, and DFT relaxed only the highest point of the lowest one or two, with the height of its centre held and springs that keep its bonds from stretching far, which can raise it. A point whose layer then moved by over 0.8 Å is passed over, so the easiest way in may be lower. It lay 2.3 Å from the slab, and at -0.65 eV against the free molecule in rev-vdW-DF2. So no clear barrier over the gas was seen, but the potential may hide one further in.", "in_rev-vdW-DF2": {"bonded": "Ru to 1 Ru; O to 1 Ru (×3); C to 1 Ru (×2); C to 2 Ru", "bonded_on_the_clean_face": "Ru to 1 Ru; O to 1 Ru (×3); C to 1 Ru (×2); H to 1 Ru; C to 2 Ru", "bonds_to_the_slab_Å": {"Ru1–Ru(s)": [2.89], "O7–Ru(s)": [2.1], "C8–Ru(s)": [2.23], "C10–Ru(s)": [2.49], "O15–Ru(s)": [2.08], "C32–Ru(s)": [1.92, 2.51], "O33–Ru(s)": [2.27]}, "own_bonds_Å": {"C2–C6": 1.51, "Ru1–O7": 2.11, "C6–O7": 1.35, "C6–C8": 1.44, "C8–C10": 1.43, "C10–C11": 1.5, "Ru1–O15": 2.15, "C10–O15": 1.36, "C16–C20": 1.51, "Ru1–O21": 2.08, "C20–O21": 1.28, "C20–C22": 1.4, "C22–C24": 1.41, "C24–C25": 1.5, "Ru1–O29": 2.04, "C24–O29": 1.28, "Ru1–C30": 1.83, "C30–O31": 1.16, "Ru1–C32": 2.1, "C32–O33": 1.23}, "bader_charge_e": -0.89, "bader_charges_e": {"Ru1": 1.24, "C2": 0.02, "C6": 0.53, "O7": -1.06, "C8": -0.1, "C10": 0.5, "C11": -0.02, "O15": -1.07, "C16": 0.02, "C20": 0.73, "O21": -1.09, "C22": -0.06, "C24": 0.75, "C25": 0.02, "O29": -1.06, "C30": 0.95, "O31": -1.11, "C32": 0.56, "O33": -1.09}, "work_function_eV": {"the_layer_alone": 5.3, "with_it": 4.09}, "wavenumbers_cm-1": "31 41 44 53 61 67 80 92 98 107 114 135 151 164 182 188 190 215 219 241 243 250 255 273 282 286 310 325 359 361 395 411 427 433 438 487 519 525 541 548 561 563 599 618 637 651 675 771 788 847 850 927 938 945 976 984 997 1001 1010 1016 1018 1094 1186 1190 1249 1256 1265 1317 1337 1345 1347 1367 1391 1407 1412 1414 1420 1426 1432 1446 1476 1510 1515 1540 1976 2494 2899 2912 2940 2949 2991 3006 3007 3037 3043 3054 3056 3060 3114", "to_the_nearest_spectators_Å": ["H3–H(l) 2.32", "H13–H(l) 2.86", "H9–H(l) 2.96"], "structure_Å": "Ru1 0.00 0.00 2.85; C2 4.01 0.88 3.04; H3 5.01 0.44 3.00; H4 3.65 0.87 4.09; H5 4.05 1.93 2.71; C6 3.00 0.09 2.25; O7 1.83 0.74 2.08; C8 3.10 -1.34 2.24; H9 4.02 -1.75 2.68; C10 2.01 -2.26 2.09; C11 2.15 -3.66 2.60; H12 1.54 -3.77 3.51; H13 1.68 -4.47 1.94; H14 3.20 -3.94 2.79; O15 0.72 -1.85 2.01; C16 2.03 -1.80 6.26; H17 2.22 -0.89 6.85; H18 2.96 -2.04 5.73; H19 1.77 -2.62 6.94; C20 0.94 -1.52 5.26; O21 1.23 -0.61 4.40; C22 -0.25 -2.26 5.29; H23 -0.33 -3.04 6.05; C24 -1.37 -2.07 4.46; C25 -2.55 -3.00 4.57; H26 -2.56 -3.66 3.69; H27 -2.52 -3.62 5.48; H28 -3.49 -2.42 4.54; O29 -1.52 -1.16 3.57; C30 -0.40 1.56 3.72; O31 -0.61 2.55 4.29; C32 -1.70 0.60 1.75; O33 -2.84 0.79 2.16; Ru(s) -0.70 0.63 0.11; Ru(s) 1.98 0.71 -0.01; Ru(s) 3.31 -1.70 0.04; Ru(s) 0.59 -1.74 -0.07; Ru(s) -3.47 0.67 -0.02; H(l) 6.09 -0.15 1.04; H(l) 1.95 -7.17 1.04; H(l) 6.02 -3.25 1.11"}, "run_times": ["a search for a fragment's layers with the learned potential PET-MAD (138 atoms): 2,236 s on 16 vCPUs (AMD EPYC).", "anneals by molecular dynamics, and relaxations with a learned potential, and not DFT (108 atoms): 97 s on one shared H100.", "relaxations with a learned potential, and not DFT, 2 runs (108 to 141 atoms): 1 to 2 s each on one shared H100.", "rev-vdW-DF2 relaxation of a slab in our DFT code, 11 runs (108 to 141 atoms): 61 to 3,012 s each on 16 vCPUs (AMD EPYC, Intel Xeon).", "rev-vdW-DF2 single point on a slab in our DFT code, with a search for lower electronic states, 3 runs (108 atoms): 176 to 1,426 s each on 16 vCPUs (AMD EPYC, Intel Xeon).", "a search for a fragment's poses with the learned potential PET-MAD (133 atoms): 1,183 s on 16 vCPUs (AMD EPYC).", "a search for a fragment's poses among spectators with the learned potential PET-MAD (141 atoms): 2,069 s on 16 vCPUs (Intel Xeon).", "r²SCAN+rVV10 single point on a slab in our DFT code, with a search for lower electronic states, 3 runs (108 to 141 atoms): 465 to 1,678 s each on 16 vCPUs (Intel Xeon).", "optB88-vdW single point on a slab in our DFT code, with a search for lower electronic states, 3 runs (108 to 141 atoms): 126 to 589 s each on 16 vCPUs (AMD EPYC, Intel Xeon).", "RPBE single point on a slab in our DFT code, with a search for lower electronic states, 3 runs (108 to 141 atoms): 206 to 246 s each on 16 vCPUs (Intel Xeon).", "a run of our DFT code that needed more memory, 3 runs (141 atoms): 395 to 658 s each on 16 vCPUs (AMD EPYC, Intel Xeon).", "rev-vdW-DF2 single point on a slab in our DFT code, with a search for lower electronic states, 3 runs (141 atoms): 517 to 1,472 s each on 32 vCPUs (AMD EPYC, Intel Xeon).", "rev-vdW-DF2 force constants of an adsorbate by finite differences in our DFT code, 6 runs (141 atoms): 1,305 to 3,835 s each on 16 vCPUs (AMD EPYC, Intel Xeon).", "rev-vdW-DF2 relaxation with a molecule's height held in our DFT code, with the learned potential PET-MAD choosing the steps, 2 runs (141 atoms): 665 to 1,476 s each on 16 vCPUs (Intel Xeon)."]}